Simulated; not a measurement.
{"formula": "Mn3(SeO3)3·H2O", "space_group": "P-1", "property": "magnetic ground state among collinear orders", "method": {"name": "r²SCAN+U (U = 1.7 eV on Mn)", "program": "dft", "known_error": "On oxides and halides with a U in our tests, it told rightly whether a magnet has a net moment or is an antiferromagnet in 158 of 184, missed measured ordered moments by 0.3 μB on average, and gave an order to 10 of 11 that really have none. Its competing phases and elements may have used any of our builds. Put on one zero, their energies agreed within 0.13 meV per atom in nine of ten, but about one magnetic run in fifty ended in another state."}, "notes": ["The moments are spins alone, and a site's is that within a sphere whose radius is about 0.4 of its atom's shortest bond.", "A label such as Mn1 counts that element's sites, in the structure's order.", "In our tests on oxides of divalent Mn or Ni, the gap in r²SCAN with a U was mostly too narrow, by up to 1.8 eV."], "caution": "Some of these results are doubtful; see the notes after them.", "structure": {"cell": {"a": 8.317, "b": 8.334, "c": 9.012, "alpha": 65.57, "beta": 68.66, "gamma": 68}, "sites": [["Mn", "1a", 0, 0, 0], ["Mn", "1h", 0.5, 0.5, 0.5], ["Mn", "2i", 0.0358, 0.6569, 0.7984], ["Mn", "2i", 0.1705, 0.304, 0.578], ["H", "2i", 0.1364, 0.9687, 0.2959], ["H", "2i", 0.1946, 0.0465, 0.396], ["Se", "2i", 0.2115, 0.5744, 0.2182], ["Se", "2i", 0.3312, 0.8367, 0.6891], ["Se", "2i", 0.3364, 0.2184, 0.8984], ["O", "2i", 0.0574, 0.4449, 0.3353], ["O", "2i", 0.0662, 0.7767, 0.2387], ["O", "2i", 0.1457, 0.8185, 0.8559], ["O", "2i", 0.1525, 0.0779, 0.2959], ["O", "2i", 0.1551, 0.3856, 0.9584], ["O", "2i", 0.2518, 0.0457, 0.946], ["O", "2i", 0.2675, 0.0474, 0.5513], ["O", "2i", 0.2939, 0.7028, 0.6097], ["O", "2i", 0.3195, 0.497, 0.3717], ["O", "2i", 0.3579, 0.3053, 0.6844]], "relaxed_in": "r²SCAN+U (U = 1.7 eV on Mn)", "starting_structure": "a measured one from the Crystallography Open Database"}, "values": {"magnetic_order": "antiferromagnetic", "kind_of_order_is_decided_in_this_method": true, "net_moment_μB_per_formula_unit": 0.0, "site_moments_μB": {"Mn1": [4.2, -4.2], "Mn2": [4.24, -4.24], "Mn3": [4.27, -4.27], "Mn4": [4.14, -4.14], "O5": [0.03, -0.03]}, "list_of_orders": [{"order": "the ground state's order (spins opposed in all of the Mn2–Mn4 pairs at 3.42 Å, none of the Mn3–Mn3 pairs at 3.48 Å, all of the Mn4–Mn4 pairs at 3.59 Å and all of the Mn3–Mn4 pairs at 4.18 Å)", "energy_meV_per_magnetic_atom": -8.1}, {"order": "spins opposed in all of the Mn2–Mn4 pairs at 3.42 Å, all of the Mn3–Mn3 pairs at 3.48 Å, all of the Mn4–Mn4 pairs at 3.59 Å and all of the Mn3–Mn4 pairs at 4.18 Å", "energy_meV_per_magnetic_atom": -7.8}, {"order": "spins opposed in all of the Mn2–Mn4 pairs at 3.42 Å, all of the Mn3–Mn3 pairs at 3.48 Å, all of the Mn4–Mn4 pairs at 3.59 Å and none of the Mn3–Mn4 pairs at 4.18 Å", "energy_meV_per_magnetic_atom": -7.1}, {"order": "parallel spins", "energy_meV_per_magnetic_atom": 0}]}, "measured": ["The measured magnetic order is antiferromagnetic, doubling the 8.26 and 8.99 Å axes, at 2 K, by neutron diffraction, on a powder (Taddei et al., arXiv:1910.08175, 2019).", "A real order can be non-collinear, or repeat over a longer distance than any of the few arrangements that are calculated."], "ground_state": {"method": "r²SCAN+U", "program": "dft", "energy_above_hull_meV_per_atom": 0}, "notes_on_the_results": {"notes": ["By their coarse meshes of k-points, the list's energies can be several meV off.", "Spins are opposed in all of the Mn2–Mn4 pairs at 3.42 Å and in none of the Mn3–Mn3 pairs at 3.48 Å. The spins form alternating (101) layers, 1.3 to 3.7 Å apart.", "This is the lowest state found from 44 collinear starts. The list's distances and energies, per Mn, are from rougher runs with fewer k-points, on the structure relaxed from parallel spins. With the full k-points, and relaxed only where that promised a gain, this state lies 8.1 meV per Mn below parallel spins. Relaxing this order promised next to no gain, so its structure is the one to which the parallel start relaxed. The list leaves out further states, from −6.8 up."]}}